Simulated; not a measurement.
{"material": "HfO2 with La on 12.5% of the cation sites and compensating vacancies on 3.12% of the O sites, with the dopants in quasi-random arrangement 3, stress-free", "wanted": "its permittivity, stiffness and piezoelectric constants", "series": ["HfO2 with 4 La on cation sites and 2 anion vacancies, in a cell of 32 formula units, stress-free: the dopants' arrangement changes", "HfO2 with 4 X on cation sites and 2 anion vacancies, in a cell of 32 formula units, with the dopants in quasi-random arrangement 3, stress-free: the element X changes", "HfO2 with 2n La on cation sites and n anion vacancies, in a cell of 32 formula units, with the dopants in quasi-random arrangement 3, stress-free: the number n changes"], "method": "Plane-wave PAW DFT in our DFT code, at 0 K, in a neutral periodic cell of 32 formula units, Hf28La4O62, with a smooth cutoff centred at 570 eV (510 in HSE06). Structures were searched with the learned potential PET-MAD, and relaxed on the forces of r²SCAN+rVV10. The cations are in one fixed quasi-random arrangement. Vacancies and guest anions are on the lowest sites that a search of each stress-free phase found. The search for the tetragonal phase leans against forms in which Hf and Zr lose their eighth bond, so such a form can lie lower. The cell's edges are relaxed and its angles held, but for the monoclinic one. Values in r²SCAN, PBEsol, LDA and HSE06 are each relaxed again in that functional, on its own lattice. Gaps are between the last filled and the first empty level on four k-points that include Γ, after a search for lower electronic states. Optical permittivities and Born charges are by perturbation theory, on k-points that our DFT code refines. The ions' harmonic response, the stiffness and the Berry phases are by finite differences on the k-point (¼, ¼, ¼), and in HSE06 on those four points.", "definitions": "Permittivities are relative and at fixed strain, stiffnesses are at fixed field, and piezoelectric constants are the proper ones. All are those of one domain, with no part from moving walls, hopping defects or a change of phase. Axes 1, 2 and 3 are x, y and z, which lie along or near each cell's a, b and c. In the polar phase a is the long axis, and c points along the polarisation as counted from the fluorite structure. The tetragonal phase has a cell like the fluorite's, and its fourfold axis is that of its largest shift, which is usually a. d33f is along c, with the plane across it clamped. A mean is a third of the trace. The effective polar frequency is that at which one vibration with all the Born charges' strength would give the ions' part of the permittivity. The shifts are means along axis 3, for a field or a strain along it, and linearity is tested only there. Coordinations are Hoppe's effective ones.", "known_errors": ["Mean errors of r²SCAN+rVV10 against measurements at room temperature, with marks that were set beforehand: monoclinic and polar fluorites' static permittivity, 17% on 4 values (mark 25%); bulk yttria-stabilised zirconia's static permittivity, 21% on 4 values (mark 20%) and 44% on 1 change with doping, which misses; doped tetragonal and cubic films' static permittivity, 41% on 6 values (mark 25%), which misses; yttria-stabilised zirconia's optical permittivity, 9% on 1 value (mark 10%).", "For HfO2 and its alloys alone, the sizes were off by these amounts: static permittivity −31 to +145% (8 values).", "For ZrO2 and its alloys alone, the sizes were off by these amounts: static permittivity −11 to +27% (6 values); optical permittivity +9% (1 value).", "Laboratories differ by up to about half on these permittivities. Stiffnesses, piezoelectric constants, strained films and uncompensated vacancies weren't checked against measurements.", "Against denser k-meshes, in one or two doped cells, the semilocal permittivities, stiffnesses and e33 moved by 0.2% at most, and the shears' e by under 2%, but the one k-point splits tetragonal HfO2's two equal principal values by up to 6%.", "In 16 polar cells VASP, along our DFT code's patterns of shifts, differed on average by 2.9% in the ions' part of ε33, 3.7% in e33 and 0.6% in C33.", "In 3 doped hafnias, the standard deviation between two or three quasi-random arrangements was 0 to 2% in the monoclinic phase's mean static permittivity, 1 to 5% in the polar one's, 18 to 39% in the tetragonal one's and 7 to 43% in e33.", "In 5 doped zirconias, the standard deviation between two or three quasi-random arrangements was 0 to 1% in the monoclinic phase's mean static permittivity, 1 to 10% in the polar one's, 2 to 7% in the tetragonal one's and 3 to 32% in e33."], "doubts": ["Some of these results are doubtful; see the notes after them."], "phases": {"polar orthorhombic (Pca2₁)": {"mean_static_permittivity": {"r²SCAN+rVV10": 24.2, "r²SCAN": 24.9, "PBEsol": 25.2, "LDA": 26.2, "HSE06": 24.5}, "static_permittivity_11_22_33": {"r²SCAN+rVV10": [20.4, 25.0, 27.3], "r²SCAN": [20.8, 26.2, 27.6], "PBEsol": [21.0, 26.6, 27.9], "LDA": [20.7, 27.0, 30.9], "HSE06": [20.1, 25.6, 27.9]}, "mean_optical_permittivity": {"r²SCAN+rVV10": 4.66, "r²SCAN": 4.63, "PBEsol": 5.05, "LDA": 5.08, "HSE06": 4.34}, "e33_C_per_m2": {"r²SCAN+rVV10": -0.81, "r²SCAN": -0.78, "PBEsol": -0.68, "LDA": -0.29, "HSE06": -0.82}, "e31_C_per_m2": {"r²SCAN+rVV10": -0.46, "r²SCAN": -0.98, "PBEsol": -0.15, "LDA": 1.5, "HSE06": -1.11}, "e32_C_per_m2": {"r²SCAN+rVV10": -0.79, "r²SCAN": -0.9, "PBEsol": -0.43, "LDA": -0.05, "HSE06": -0.99}, "e15_C_per_m2": {"r²SCAN+rVV10": 0.2, "r²SCAN": 0.09, "PBEsol": 0.07, "LDA": 0.23, "HSE06": 0.11}, "e24_C_per_m2": {"r²SCAN+rVV10": 0.91, "r²SCAN": 0.8, "PBEsol": 0.87, "LDA": 1.38, "HSE06": 0.68}, "d33_pm_per_V": {"r²SCAN+rVV10": -1.4, "r²SCAN": -0.8, "PBEsol": -1.7, "LDA": -2.3, "HSE06": -0.6}, "d31_pm_per_V": {"r²SCAN+rVV10": 0.0, "r²SCAN": -2.3, "PBEsol": 0.6, "LDA": 12.3, "HSE06": -3.1}, "d32_pm_per_V": {"r²SCAN+rVV10": -1.8, "r²SCAN": -1.7, "PBEsol": -0.9, "LDA": -4.0, "HSE06": -2.5}, "d15_pm_per_V": {"r²SCAN+rVV10": 3.2, "r²SCAN": 1.7, "PBEsol": 1.0, "LDA": 3.3, "HSE06": 2.5}, "d24_pm_per_V": {"r²SCAN+rVV10": 13.0, "r²SCAN": 11.3, "PBEsol": 13.4, "LDA": 31.9, "HSE06": 9.2}, "d33f_pm_per_V": {"r²SCAN+rVV10": -2.08, "r²SCAN": -2.04, "PBEsol": -1.85, "LDA": -0.42, "HSE06": -2.18}, "C11_C22_C33_GPa": {"r²SCAN+rVV10": [321, 377, 371], "r²SCAN": [308, 369, 371], "PBEsol": [305, 366, 367], "LDA": [279, 391, 387], "HSE06": [299, 370, 377]}, "C23_C13_C12_GPa": {"r²SCAN+rVV10": [138, 114, 140], "r²SCAN": [134, 108, 130], "PBEsol": [139, 117, 136], "LDA": [150, 116, 144], "HSE06": [131, 101, 121]}, "C44_C55_C66_GPa": {"r²SCAN+rVV10": [73, 72, 92], "r²SCAN": [73, 68, 85], "PBEsol": [67, 69, 86], "LDA": [58, 69, 88], "HSE06": [74, 62, 79]}, "Hill_bulk_and_shear_moduli_GPa": {"r²SCAN+rVV10": [205, 90], "r²SCAN": [198, 88], "PBEsol": [201, 85], "LDA": [199, 80], "HSE06": [192, 85]}, "gap_eV": {"r²SCAN+rVV10": 4.08, "r²SCAN": 4.12, "PBEsol": 3.62, "LDA": 3.61, "HSE06": 5.27}, "lattice_constants_A": {"r²SCAN+rVV10": [5.256, 5.113, 5.15], "r²SCAN": [5.276, 5.124, 5.164], "PBEsol": [5.254, 5.106, 5.149], "LDA": [5.195, 5.067, 5.108], "HSE06": [5.275, 5.126, 5.164]}, "what_explains_them_in_r²SCAN+rVV10": {"volume_per_cation_site_A3": 34.6, "density_g_per_cm3": 9.817, "by_element": {"La": {"coordination": 6.7, "bond_A": 2.406, "bader_charge_e": 2.13, "mean_born_charge_e": 4.27, "shift_against_O_pm_per_MV_per_cm": 1.34, "shift_against_O_pm_per_percent_of_strain": -1.47}, "Hf": {"coordination": 6.5, "bond_A": 2.126, "bader_charge_e": 2.72, "mean_born_charge_e": 5.16, "shift_against_O_pm_per_MV_per_cm": 0.97, "shift_against_O_pm_per_percent_of_strain": -0.59}, "O": {"coordination": 3.2, "bond_A": 2.137, "bader_charge_e": -1.37, "mean_born_charge_e": -2.61}}, "largest_shear_stress_that_the_held_shape_leaves_GPa": 1.3, "anions'_mean_polar_shift_A": 0.225, "vacancies'_and_guest_anions'_sites": [{"what": "anion vacancy", "bonded_sites": ["Hf", "La", "La"], "nearest_dopant_A": 2.0, "nearest_vacancy_A": 5.8}, {"what": "anion vacancy", "bonded_sites": ["Hf", "Hf", "Hf"], "nearest_dopant_A": 3.6, "nearest_vacancy_A": 5.8}], "effective_polar_frequency_per_cm": 274, "ions'_part_of_the_permittivity_33": {"linear": 22.6, "between fields of ±1 MV/cm": 22.7}, "with_the_ions_clamped": {"e33_C_per_m2": 0.49, "C33_GPa": 431}, "ions'_part_of_e33_C_per_m2": {"linear": -1.3, "between strains of ±0.5%": -1.3}}}, "tetragonal (P4₂/nmc)": {"mean_static_permittivity": {"r²SCAN+rVV10": 29.0, "r²SCAN": 30.9, "PBEsol": 30.0, "LDA": 27.7, "HSE06": 28.4}, "static_permittivity's_principal_values": {"r²SCAN+rVV10": [25.5, 26.8, 34.6], "r²SCAN": [26.3, 28.6, 38.0], "PBEsol": [26.5, 28.3, 35.2], "LDA": [25.1, 26.2, 31.8], "HSE06": [25.3, 27.1, 32.9]}, "mean_optical_permittivity": {"r²SCAN+rVV10": 4.68, "r²SCAN": 4.66, "PBEsol": 5.08, "LDA": 5.11, "HSE06": 4.37}, "Hill_bulk_and_shear_moduli_GPa": {"r²SCAN+rVV10": [205, 80]}, "gap_eV": {"r²SCAN+rVV10": 4.64, "r²SCAN": 4.65, "PBEsol": 4.14, "LDA": 4.11, "HSE06": 5.85}, "lattice_constants_A": {"r²SCAN+rVV10": [5.154, 5.134, 5.181], "r²SCAN": [5.168, 5.147, 5.201], "PBEsol": [5.149, 5.129, 5.174], "LDA": [5.105, 5.086, 5.124], "HSE06": [5.166, 5.147, 5.195]}, "share_of_Hf_and_Zr_with_eight_bonds_of_those_that_vacancies_allow": {"r²SCAN+rVV10": 0.38, "r²SCAN": 0.33, "PBEsol": 0.38, "LDA": 0.38, "HSE06": 0.38}, "what_explains_them_in_r²SCAN+rVV10": {"volume_per_cation_site_A3": 34.27, "density_g_per_cm3": 9.911, "by_element": {"La": {"coordination": 7.8, "bond_A": 2.454, "bader_charge_e": 2.16, "mean_born_charge_e": 4.23, "shift_against_O_pm_per_MV_per_cm": 0.89}, "Hf": {"coordination": 6.6, "bond_A": 2.135, "bader_charge_e": 2.72, "mean_born_charge_e": 5.2, "shift_against_O_pm_per_MV_per_cm": 0.88}, "O": {"coordination": 3.3, "bond_A": 2.153, "bader_charge_e": -1.37, "mean_born_charge_e": -2.62}}, "largest_shear_stress_that_the_held_shape_leaves_GPa": 1.2, "anions'_mean_tetragonal_shift_along_a_b_c_A": [0.07, 0.09, 0.18], "vacancies'_and_guest_anions'_sites": [{"what": "anion vacancy", "bonded_sites": ["Hf", "Hf", "Hf", "Hf"], "nearest_dopant_A": 4.2, "nearest_vacancy_A": 6.5}, {"what": "anion vacancy", "bonded_sites": ["Hf", "Hf", "Hf", "Hf"], "nearest_dopant_A": 4.2, "nearest_vacancy_A": 6.5}], "effective_polar_frequency_per_cm": 246, "ions'_part_of_the_permittivity_33": {"linear": 21.5, "between fields of ±1 MV/cm": 21.7}}}, "monoclinic (P2₁/c)": {"mean_static_permittivity": {"r²SCAN+rVV10": 19.8, "r²SCAN": 19.9, "PBEsol": 20.1, "LDA": 19.0, "HSE06": 18.9}, "static_permittivity's_principal_values": {"r²SCAN+rVV10": [17.2, 20.2, 22.1], "r²SCAN": [17.0, 20.8, 21.9], "PBEsol": [17.0, 21.2, 22.0], "LDA": [16.2, 20.1, 20.8], "HSE06": [16.3, 19.7, 20.7]}, "mean_optical_permittivity": {"r²SCAN+rVV10": 4.58, "r²SCAN": 4.54, "PBEsol": 4.95, "LDA": 4.99, "HSE06": 4.24}, "Hill_bulk_and_shear_moduli_GPa": {"r²SCAN+rVV10": [164, 87]}, "gap_eV": {"r²SCAN+rVV10": 3.95, "r²SCAN": 3.97, "PBEsol": 3.48, "LDA": 3.45, "HSE06": 5.04}, "lattice_constants_A": {"r²SCAN+rVV10": [5.288, 5.142, 5.236], "r²SCAN": [5.325, 5.167, 5.239], "PBEsol": [5.301, 5.151, 5.228], "LDA": [5.239, 5.101, 5.191], "HSE06": [5.337, 5.181, 5.232]}, "what_explains_them_in_r²SCAN+rVV10": {"angles_deg": [90.0, 90.0, 97.6], "volume_per_cation_site_A3": 35.28, "density_g_per_cm3": 9.628, "by_element": {"La": {"coordination": 6.1, "bond_A": 2.368, "bader_charge_e": 2.12, "mean_born_charge_e": 4.27, "shift_against_O_pm_per_MV_per_cm": 0.77}, "Hf": {"coordination": 6.5, "bond_A": 2.126, "bader_charge_e": 2.71, "mean_born_charge_e": 5.11, "shift_against_O_pm_per_MV_per_cm": 0.59}, "O": {"coordination": 3.3, "bond_A": 2.139, "bader_charge_e": -1.36, "mean_born_charge_e": -2.58}}, "vacancies'_and_guest_anions'_sites": [{"what": "anion vacancy", "bonded_sites": ["Hf", "La", "La"], "nearest_dopant_A": 2.0, "nearest_vacancy_A": 8.6}, {"what": "anion vacancy", "bonded_sites": ["Hf", "Hf", "La"], "nearest_dopant_A": 2.1, "nearest_vacancy_A": 8.6}], "effective_polar_frequency_per_cm": 308, "ions'_part_of_the_permittivity_33": {"linear": 15.8, "between fields of ±1 MV/cm": 15.9}}}}, "changes": {"from": "HfO2 with La on 12.5% of the cation sites and compensating vacancies on 3.12% of the O sites, stress-free", "the polar phase's mean static permittivity": {"r²SCAN+rVV10": 0.5, "r²SCAN": 0.3, "PBEsol": 0.1, "LDA": 2.3, "HSE06": 0.3, "methods_agree_on_the_sign": "too close to tell", "note": "In at least one method the other case's polar cell is far from its pure phase."}, "the polar phase's e33, in C/m²": {"r²SCAN+rVV10": -0.48, "r²SCAN": -0.48, "PBEsol": -0.41, "LDA": -0.08, "HSE06": -0.73, "methods_agree_on_the_sign": "yes", "note": "In at least one method the other case's polar cell is far from its pure phase."}, "the polar phase's d33 with its plane clamped, in pm/V": {"r²SCAN+rVV10": -1.26, "r²SCAN": -1.16, "PBEsol": -1.23, "LDA": -0.1, "HSE06": -2.34, "methods_agree_on_the_sign": "yes", "note": "In at least one method the other case's polar cell is far from its pure phase."}, "the tetragonal phase's mean static permittivity": {"methods_agree_on_the_sign": "too close to tell", "note": "In at least one method the other case's tetragonal cell is far from its pure phase and is closer to cubic than to tetragonal."}, "the monoclinic phase's mean static permittivity": {"r²SCAN+rVV10": 1.3, "r²SCAN": 0.9, "PBEsol": 0.7, "LDA": 0.6, "HSE06": 0.6, "methods_agree_on_the_sign": "yes"}}, "r²SCAN+rVV10_structure_of_the_polar_phase": {"cell_A": [[10.512, 0.0, 0.0], [0.0, 10.226, 0.0], [0.0, 0.0, 10.3]], "fractional_positions": {"La": "0.9991 0.0033 0.0032; 0.7497 0.7454 0.5029; 0.7613 0.4998 0.7520; 0.2543 0.9949 0.2385", "Hf": "0.9844 0.9991 0.4992; 0.0065 0.7614 0.7631; 0.0017 0.7568 0.2674; 0.9711 0.4724 0.0048; 0.9871 0.4768 0.4983; 0.0150 0.2599 0.7498; 0.0145 0.2686 0.2577; 0.7651 0.9968 0.7491; 0.7624 0.9966 0.2487; 0.7409 0.7604 0.0079; 0.7574 0.4882 0.2507; 0.7226 0.2562 0.0038; 0.7278 0.2536 0.4960; 0.4884 0.9931 0.9928; 0.4887 0.9907 0.4976; 0.5213 0.7662 0.7534; 0.5170 0.7606 0.2459; 0.4787 0.4930 0.0054; 0.4785 0.4888 0.5017; 0.5167 0.2578 0.7468; 0.5090 0.2616 0.2528; 0.2680 0.9880 0.7426; 0.2592 0.7493 0.9781; 0.2505 0.7624 0.4924; 0.2649 0.4922 0.7524; 0.2600 0.4974 0.2586; 0.2444 0.2533 0.9834; 0.2342 0.2557 0.5043", "O": "0.8630 0.8614 0.8744; 0.8984 0.8793 0.6356; 0.8715 0.8736 0.3730; 0.8785 0.8504 0.1363; 0.9344 0.6167 0.8783; 0.9072 0.6030 0.3567; 0.8317 0.5965 0.0982; 0.8730 0.3455 0.8850; 0.8850 0.3511 0.6162; 0.8642 0.3633 0.3776; 0.8655 0.3484 0.1310; 0.9262 0.0991 0.8057; 0.8131 0.0907 0.5595; 0.9332 0.0988 0.3143; 0.8024 0.0946 0.0747; 0.6207 0.9071 0.8764; 0.6293 0.8987 0.6303; 0.6154 0.8990 0.3681; 0.6351 0.8934 0.1238; 0.6780 0.6805 0.8349; 0.5682 0.6360 0.5990; 0.6649 0.6495 0.3124; 0.5717 0.6546 0.0711; 0.6038 0.3897 0.8827; 0.6264 0.3826 0.6156; 0.6092 0.3958 0.3751; 0.6230 0.3964 0.1274; 0.6808 0.1651 0.8212; 0.5661 0.1554 0.5711; 0.6805 0.1664 0.3175; 0.5541 0.1621 0.0734; 0.3760 0.8619 0.8633; 0.3897 0.8564 0.6198; 0.3748 0.8505 0.3732; 0.3947 0.8500 0.1072; 0.4192 0.6069 0.8423; 0.3073 0.5940 0.5798; 0.4186 0.5997 0.3320; 0.3126 0.5897 0.0823; 0.3675 0.3619 0.8704; 0.3811 0.3581 0.6257; 0.3616 0.3600 0.3771; 0.3665 0.3514 0.1265; 0.4311 0.0936 0.8104; 0.3138 0.0852 0.5668; 0.4352 0.1005 0.3287; 0.3081 0.0773 0.0320; 0.1343 0.8867 0.8661; 0.1403 0.8656 0.6211; 0.1073 0.8833 0.3795; 0.1287 0.8033 0.1168; 0.1728 0.6497 0.8220; 0.9437 0.6253 0.6191; 0.1590 0.6446 0.3542; 0.1181 0.3910 0.8820; 0.1326 0.3969 0.6291; 0.1181 0.3936 0.3823; 0.0986 0.4581 0.1483; 0.1778 0.1553 0.8172; 0.0690 0.1583 0.5780; 0.1707 0.1707 0.3391; 0.0876 0.2017 0.0884"}}, "notes_on_the_results": {"doubts": ["In LDA the polar cell lies 26% of the way from the pure phase to the tetragonal phase, so its piezoelectric constants can be far from an undistorted one's.", "The methods disagree widely on the polar phase's e33, in C/m²: from -0.82 to -0.29.", "In every method the tetragonal cell has distorted with the cell's own period, and only 33 to 38% of the Hf and Zr that could have eight bonds keep them. That can halve its permittivity."]}, "run_times": ["one phase's search with PET-MAD, and its r²SCAN+rVV10 relaxations in our DFT code, 2 runs (94 atoms): 1,557 to 1,735 s each on 4 vCPUs (AMD EPYC).", "one phase's search with PET-MAD, and its r²SCAN+rVV10 relaxations in our DFT code, 4 runs (94 atoms): 1,170 to 5,331 s each on 8 vCPUs (AMD EPYC, Intel Xeon).", "r²SCAN+rVV10 relaxations and responses to fields and strains, for 3 phases, in our DFT code (94 atoms): 7,525 s on 16 vCPUs (AMD EPYC 9755).", "the phases relaxed again in r²SCAN, in our DFT code, with steps from PET-MAD (94 atoms): 229 s on 8 vCPUs (AMD EPYC).", "r²SCAN relaxations and responses to fields and strains, for 3 phases, in our DFT code (94 atoms): 2,105 s on 16 vCPUs (AMD EPYC).", "the phases relaxed again in PBEsol, in our DFT code, with steps from PET-MAD (94 atoms): 168 s on 8 vCPUs (Intel Xeon).", "PBEsol relaxations and responses to fields and strains, for 3 phases, in our DFT code (94 atoms): 1,167 s on 16 vCPUs (AMD EPYC).", "the phases relaxed again in LDA, in our DFT code, with steps from PET-MAD (94 atoms): 280 s on 8 vCPUs (Intel Xeon).", "LDA relaxations and responses to fields and strains, for 3 phases, in our DFT code (94 atoms): 2,469 s on 16 vCPUs (Intel Xeon).", "HSE06 relaxations and responses to fields and strains, for 3 phases, in our DFT code (94 atoms): 560 s on one H100."]}